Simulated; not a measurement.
{"formula": "ZrCu6Al6", "space_group": "Immm", "property": "relaxed structure and formation energy", "method": {"name": "r²SCAN", "program": "dft", "known_error": "On alloys and other crystals with few anions or none in our tests, it missed measured formation enthalpies by 0.05 eV per atom and volumes by 1.5% on average. Its competing phases and elements may have used any of our builds. Put on one zero, their energies agreed within 0.13 meV per atom in nine of ten, but about one magnetic run in fifty ended in another state."}, "notes": ["A learned potential took the relaxation's first steps, and DFT finished it. No distortion of lower symmetry was looked for, except any that an order of spins or orbitals brings, so the crystal may be unstable against one.", "The hull is built from a list of measured and predicted phases of these elements, in the same method. Most of those were relaxed by a learned potential and then loosely by DFT, which in a few left the potential's cell as it was.", "In our tests the cohesive energies of 22 transition metals missed by 0.4 eV per atom on average, and a compound carries its elements' errors in proportion.", "The states at the Fermi level are averaged over about 0.1 eV.", "A label such as Cu1 counts that element's sites, in the structure's order.", "The formation energy is relative to ω-Zr (lower in r²SCAN than its usual form), fcc Cu and fcc Al.", "Our list of phases has no other structure of this formula, so none was compared."], "structure": {"cell": {"a": 5.012, "b": 8.417, "c": 8.516}, "sites": [["Zr", "2a", 0, 0, 0], ["Cu", "4h", 0, 0.2653, 0.5], ["Cu", "8k", 0.25, 0.25, 0.25], ["Al", "4g", 0, 0.3434, 0], ["Al", "4i", 0, 0, 0.3444], ["Al", "4j", 0.5, 0, 0.1874]], "relaxed_in": "r²SCAN", "before_relaxation": {"source": "a calculated one, made by putting other elements into a structure from the Materials Project or the Crystallography Open Database and relaxing it with the learned potential PET-OMat", "space_group": "Immm", "cell": {"a": 5.06, "b": 8.465, "c": 8.579}, "sites": [["Zr", "2a", 0, 0, 0], ["Cu", "4h", 0, 0.2645, 0.5], ["Cu", "8k", 0.25, 0.25, 0.25], ["Al", "4g", 0, 0.3439, 0], ["Al", "4i", 0, 0, 0.3437], ["Al", "4j", 0.5, 0, 0.186]]}}, "values": {"formation_energy_eV_per_atom": -0.373, "energy_above_hull_meV_per_atom": 0, "cohesive_energy_eV_per_atom": 4.27, "band_gap_eV": 0.0, "states_at_fermi_level_per_eV_per_atom": 0.33, "unenhanced_sommerfeld_coefficient_mJ_per_K2_per_mol_of_atoms": 0.78, "density_g_per_cm3": 5.86, "volume_Å3_per_atom": 13.82, "magnetic_order": "none", "dimensions_of_bonding": 3, "is_polar": false, "nearest_neighbours_Å": {"Cu–Cu": 2.47, "Cu–Al": 2.51, "Zr–Al": 2.89}, "neighbours": {"Zr": "8 Al (2 at 2.89, 2 at 2.93 and 4 at 2.97 Å) and 12 Cu (4 at 3.19 and 8 at 3.24 Å)", "Cu1": "4 Cu at 2.47 Å, 6 Al (2 at 2.54, 2 at 2.60 and 2 at 2.67 Å) and 2 Zr at 3.19 Å [distorted icosahedron]", "Cu2": "4 Cu (2 at 2.47 and 2 at 2.51 Å), 6 Al (2 at 2.51, 2 at 2.58 and 2 at 2.59 Å) and 2 Zr at 3.24 Å [icosahedron]", "Al1": "6 Cu (4 at 2.59 and 2 at 2.67 Å), 7 Al (1 at 2.64, 2 at 2.97 and 4 at 3.13 Å) and 1 Zr at 2.89 Å", "Al2": "6 Cu (4 at 2.58 and 2 at 2.60 Å), 7 Al (1 at 2.65, 2 at 2.84 and 4 at 3.13 Å) and 1 Zr at 2.93 Å", "Al3": "6 Cu (4 at 2.51 and 2 at 2.54 Å), 4 Al (2 at 2.84 and 2 at 2.97 Å) and 2 Zr at 2.97 Å"}, "lowest_mixture_of_other_formulas": [{"formula": "ZrCu5Al7", "space_group": "Imm2", "share_of_atoms": 0.5, "formation_energy_eV_per_atom": -0.349, "structure_is_from": "Alexandria"}, {"formula": "ZrCu7Al5", "space_group": "Imm2", "share_of_atoms": 0.5, "formation_energy_eV_per_atom": -0.328, "structure_is_from": "the Materials Project"}], "energy_above_that_mixture_meV_per_atom": -35}, "notes_on_the_results": {"notes": ["The relaxed crystal is itself among the listed phases, one from Alexandria.", "No lower state came from starting with parallel or opposed spins."]}, "run_times": {"relaxation_and_ground_state": ["The learned potential PET-MAD, first guess at the structure, which DFT may not use (13 atoms): 11 s on 4 vCPUs (AMD EPYC).", "r²SCAN single point, 6 runs (13 atoms): from 12 s to 31 s (both of those: 180 k-points, spin-polarised, light settings) on 4 vCPUs (AMD EPYC), summing to 1.9 min.", "r²SCAN single point, 4 runs: from 10 s (13 atoms, 500 k-points) to 21 s (26 atoms, 90 k-points, spin-polarised, light settings) on 16 vCPUs (AMD EPYC), summing to 70 s.", "r²SCAN relaxation, 2 runs (13 atoms): 11 s (256 k-points, 5 steps) and 15 s (500 k-points, 4 steps) on 16 vCPUs (AMD EPYC).", "r²SCAN single point with band energies (13 atoms, 256 k-points, bands at 228 k-points): 14 s on 16 vCPUs (AMD EPYC).", "Together these used 37 vCPU-minutes."]}}